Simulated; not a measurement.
{"subject": "Diffusion of one Co adatom on monolayer 1T-SnS₂", "series": ["Adatoms on monolayer 1T-SnS₂, in which the adatom changes", "Co adatoms on free-standing monolayers, in which the monolayer changes"], "substrate": "The cell has Sn₁₆S₃₂ and one adatom, in 14.62 × 14.62 Å at 60°, and is 18.4 Å high. The sheet is free-standing, with no atom held, and its unstrained r²SCAN+rVV10 lattice constant is 3.655 Å. The clean slab was relaxed in each semilocal method, also from one random shake, which found nothing lower by over 0.02 eV.", "method": {"r²SCAN+rVV10": "Plane-wave PAW in the DFT code, with a cutoff of 510 eV (the middle of a smooth one), 2 × 2 k-points centred on Γ, Gaussian smearing of 0.01 eV extrapolated to zero, and a dipole correction. Spin is collinear, with a free moment. Each site and saddle is converged to 0.03 eV/Å on DFT's own forces, and each saddle's DFT curvature along its path is negative or nearly zero, unless a doubt says otherwise. Forces had an SCF tolerance of 1e-6 eV an atom, which is looser than the default. Each energy had the default, and the program's search for lower electronic states.", "rev-vdW-DF2": "Converged in the same way at its own lattice constant (+0.8%), with a cutoff of 420 eV. Its points began at r²SCAN+rVV10's, and it had no search of its own for other sites or paths.", "PBEsol": "Converged in the same way at its own lattice constant (-0.3%), with a cutoff of 420 eV. Its points began at r²SCAN+rVV10's, and it had no search of its own for other sites or paths.", "HSE06+D3(BJ)": "Single points on r²SCAN+rVV10's structures, at 420 eV, with the search for lower electronic states. D3 has its published weights, under which its coefficients can jump along a path, so the barriers are HSE06's without it. Only each route's highest saddle was repeated.", "search": "The learned potential PET-OMat-S v1.0.0, corrected to this case's 16 r²SCAN+rVV10 points, proposed the structures. From 8 unlike places it found 2 sites and traced 2 paths between sites. Exchange with the surface's atoms isn't covered. Every energy here is DFT's, but which sites a saddle joins, and the stability of each point in other directions, rest on that corrected potential.", "left_out": "The energies have no zero-point or thermal part, and no spin–orbit coupling. The cell is neutral, and the surface has no defects but those named."}, "known_errors": ["Against 87 measured barriers on flat faces, mostly of metals, r²SCAN+rVV10's median error is 26% (0.08 eV), more often too high than too low, which misses our mark of 20%. Between cases that share an adatom or a substrate and differ by over 0.1 eV, it has the right order in 169 of 186 pairs, with a mean error of 47% of the mean difference. The measurements have errors too, and those of different laboratories sometimes differ severalfold. Only 9 of them aren't on metals (Ge(001), Si(001), TiO2(110), graphene), and there the median error is 31% (0.09 eV), or 26% in PBEsol.", "Against 26 measured adsorption energies of metal atoms, nearly all on metals, r²SCAN+rVV10's median error is 26% (0.53 eV; always guessing the measured median gives 15%), and it binds too strongly in 21. That misses our mark of 10%.", "A harder search from other starts, begun on another potential, was made for 10 random cases of this sort. It changed 1 of 8 barriers by over 0.03 eV (+0.03 eV), and 1 more had a value in only one of the searches. Rearranged structures are only met by chance, and it met one over 0.1 eV below the usual search's lowest in none of those cases. In one its lowest site was 0.4 eV (15%) higher.", "In 5 random cases on sheets, a wider cell changed barriers by a mean of 0.01 eV (2% of their mean size) and at most 0.02 eV, and adsorption energies by a mean of 0.03 eV (1% of their mean size) and at most 0.08 eV. In 1 case the larger cell gave no barrier."], "meanings": "An adsorption energy is from the clean slab and the free atom, and is negative where the atom binds. A barrier for hopping is the highest saddle on the lowest route that was found from the adatom's lowest site to a copy of it, less that site's energy. A structure counts as rearranged, and not as a site, if an atom of the slab has left its place, or if the adatom lies over 2 Å below where it would touch the slab from above (by covalent radii).", "doubts": ["Some of these results are doubtful; see the notes after them."], "energies_eV": {"barrier for hopping, in the easiest direction": {"r²SCAN+rVV10": 1.169, "rev-vdW-DF2": 1.438, "PBEsol": 1.544, "HSE06": 0.827}, "adsorption energy": {"r²SCAN+rVV10": -3.979, "rev-vdW-DF2": -4.508, "PBEsol": -5.097, "HSE06+D3(BJ)": -2.999}}, "agreement_between_methods": ["The barrier for hopping spans 0.717 eV among these 4 methods, or 58% of their mean size.", "The adsorption energy spans 2.098 eV among these 4 methods, or 51% of their mean size.", "They agree on the sign of each energy that more than one of them gives."], "rates_per_second": {"about": "At 25, 100, 250 and 400 °C, for crossing one copy of that saddle from the site that its barrier counts from, by transition-state theory with no tunnelling or recrossing. Every method takes r²SCAN+rVV10's prefactors, which treat the adatom alone, on a held slab, as a quantum harmonic oscillator. The prefactors haven't been checked against measurements, and an error of 0.1 eV in a barrier changes a rate 49-fold at 25 °C and 5.6-fold at 400 °C.", "hopping, in the easiest direction": {"prefactor": "1.4e13, 1.4e13, 1.3e13, 1.3e13 (from vibrations of 6.1, 7.4 and 7.4 THz at the site, and 4.1 and 6.3 THz across the saddle)", "r²SCAN+rVV10": "2.4e-7, 2.2e-3, 7.2e1, 2.3e4", "rev-vdW-DF2": "6.9e-12, 5.1e-7, 1.8e-1, 2.2e2", "PBEsol": "1.1e-13, 1.9e-8, 1.8e-2, 3.6e1", "HSE06": "1.5e-1, 9.2e1, 1.4e5, 8.4e6", "fastest_over_slowest": "1.3e12, 4.8e9, 8.1e6, 2.3e5"}}, "routes_in_r²SCAN+rVV10": {"barrier for hopping, in the easiest direction": "Routes of this height span the whole plane. On the corrected potential one of them has 2 moves, of 2.3 and 2.4 Å, and advances by (1.8, 3.2) Å."}, "sites_and_saddles_in_r²SCAN+rVV10": {"lowest site": {"nearest_neighbours_A": "3 S at 2.18, 1 Sn at 2.37", "height_over_the_clean_slab's_outermost_atom_A": 0.05, "most_displaced_atom_of_the_slab": "Sn, by 0.85 Å", "adatom's_Bader_charge_e": 0.49, "adatom's_Hirshfeld_moment_muB": 1.2, "cell's_moment_muB": 1.0, "highest_filled_and_lowest_empty_level_at_the_sampled_k_points_from_the_vacuum_eV": {"r²SCAN+rVV10": [-5.69, -5.2], "HSE06+D3(BJ)": [-6.0, -4.96]}, "atoms_around_the_adatom_A": "Co 0.00 0.00 0.00; S -1.95 0.96 0.02; S 1.95 0.97 0.02; S 0.00 -2.18 -0.03; Sn 0.00 -0.09 -2.37; Sn 1.84 3.06 -1.48; Sn -1.85 3.06 -1.48; S 0.00 2.21 -3.18; S 1.99 -1.23 -3.18; S -1.99 -1.23 -3.19; Sn 3.68 -0.08 -1.52; Sn -3.69 -0.08 -1.52; Sn 1.81 -3.27 -1.47; Sn -1.82 -3.27 -1.48; S 0.00 4.09 -0.03"}, "saddle of the hop": {"energy_over_the_lowest_site_eV": 1.169, "place": "0.3 Å from the site above a chalcogen of the lower plane", "nearest_neighbours_A": "2 S at 2.22, 1 S at 2.35, 1 Sn at 2.99", "height_over_the_clean_slab's_outermost_atom_A": 0.93, "most_displaced_atom_of_the_slab": "S, by 0.22 Å", "adatom's_Bader_charge_e": 0.67, "adatom's_Hirshfeld_moment_muB": 1.86, "cell's_moment_muB": 2.0, "adatom's_rough_share_of_the_motion_along_the_path": 0.59, "atoms_around_the_adatom_A": "Co 0.00 0.00 0.00; S -1.94 -0.68 -0.85; S 1.94 -0.69 -0.85; S 0.00 2.19 -0.85; Sn 0.00 -1.81 -2.38; Sn -1.87 1.35 -2.43; Sn 1.87 1.35 -2.43; S 0.00 0.27 -3.85; S 0.00 -3.89 -0.89"}, "other site 1": {"energy_over_the_lowest_site_eV": 1.044, "place": "the site above a chalcogen of the lower plane", "nearest_neighbours_A": "3 S at 2.27", "height_over_the_clean_slab's_outermost_atom_A": 1.12, "most_displaced_atom_of_the_slab": "S, by 0.13 Å", "adatom's_Bader_charge_e": 0.7, "adatom's_Hirshfeld_moment_muB": 1.85, "cell's_moment_muB": 2.5, "atoms_around_the_adatom_A": "Co 0.00 0.00 0.00; S -1.72 -0.99 -1.10; S 0.00 1.99 -1.10; S 1.72 -0.99 -1.10; Sn -1.84 1.06 -2.68; Sn 0.00 -2.12 -2.68; Sn 1.84 1.06 -2.68; S 0.00 0.00 -4.15"}}, "clean_surface": {"band_edges_on_a_Γ_centred_3x3_mesh_from_the_vacuum_eV": {"r²SCAN+rVV10": [-7.12, -5.16], "HSE06+D3(BJ)": [-7.41, -4.94]}, "the_same_at_the_k_points_of_the_adatom's_runs,_which_can_miss_the_edges": {"r²SCAN+rVV10": [-7.12, -5.16], "HSE06+D3(BJ)": [-7.41, -4.94]}}, "free_atom": {"moment_muB": {"r²SCAN+rVV10": 3.0, "rev-vdW-DF2": 3.0, "PBEsol": 3.0, "HSE06+D3(BJ)": 3.0}}, "notes_on_the_results": {"doubts": ["In r²SCAN+rVV10 the saddle of the hop and other site 1 have partly filled or nearly touching levels, so the energy and moment there may depend on the cell and the k-mesh, and no polaron was sought.", "In HSE06+D3(BJ) the saddle of the hop has partly filled or nearly touching levels, so the energy and moment there may depend on the cell and the k-mesh, and no polaron was sought."]}, "run_times": ["r²SCAN+rVV10 scan of a sheet's lattice constant in the DFT code (3 atoms): 14 s on 8 vCPUs (AMD EPYC).", "r²SCAN+rVV10 relaxation of a clean slab (48 atoms): 58 s on 16 vCPUs (AMD EPYC).", "search for sites and paths on the learned potential PET-OMat-S v1.0.0 (49 atoms): 81 s on 8 vCPUs (AMD EPYC).", "r²SCAN+rVV10 single points that steer the search in the DFT code, 3 runs (49 atoms): 134 to 899 s each on 16 vCPUs (AMD EPYC, Intel Xeon).", "search for sites and paths on the learned potential PET-OMat-S v1.0.0, corrected to the DFT points so far, 2 runs (49 atoms): 92 to 221 s each on 8 vCPUs (AMD EPYC, Intel Xeon).", "r²SCAN+rVV10 points that settle a minimum, and its search for lower states, in the DFT code, 2 runs (49 atoms): 370 to 510 s each on 16 vCPUs (AMD EPYC, AMD EPYC 9755).", "r²SCAN+rVV10 points that settle a saddle, and its search for lower states, in the DFT code (49 atoms): 592 s on 16 vCPUs (AMD EPYC 9755).", "r²SCAN+rVV10 single point of a clean slab, with the search for lower states, in the DFT code (48 atoms): 57 s on 16 vCPUs (AMD EPYC).", "r²SCAN+rVV10 states of a free atom in the DFT code (1 atoms): 152 s on 8 vCPUs (AMD EPYC).", "r²SCAN+rVV10 single point of a clean slab, for its band edges, in the DFT code (48 atoms): 8 s on one H200.", "r²SCAN+rVV10 single points for the adatom's vibrations in the DFT code, 2 runs (49 atoms): 304 to 386 s each on 16 vCPUs (AMD EPYC 9755, Intel Xeon 6975P-C).", "rev-vdW-DF2 scan of a sheet's lattice constant in the DFT code (3 atoms): 21 s on 8 vCPUs (AMD EPYC).", "rev-vdW-DF2 relaxation of a clean slab, 2 runs (48 atoms): 14 to 67 s each on 16 vCPUs (AMD EPYC).", "rev-vdW-DF2 single point of a clean slab, with the search for lower states, in the DFT code (48 atoms): 38 s on 16 vCPUs (AMD EPYC).", "rev-vdW-DF2 states of a free atom in the DFT code (1 atoms): 109 s on 8 vCPUs (AMD EPYC).", "rev-vdW-DF2 points that settle a minimum, and its search for lower states, in the DFT code (49 atoms): 370 s on 16 vCPUs (AMD EPYC 9755).", "rev-vdW-DF2 points that settle a saddle, and its search for lower states, in the DFT code (49 atoms): 248 s on 16 vCPUs (AMD EPYC 9755).", "PBEsol scan of a sheet's lattice constant in the DFT code (3 atoms): 15 s on 8 vCPUs (AMD EPYC).", "PBEsol relaxation of a clean slab, 2 runs (48 atoms): 8 to 37 s each on 16 vCPUs (AMD EPYC).", "PBEsol single point of a clean slab, with the search for lower states, in the DFT code (48 atoms): 32 s on 16 vCPUs (AMD EPYC).", "PBEsol states of a free atom in the DFT code (1 atoms): 26 s on 8 vCPUs (AMD EPYC).", "PBEsol points that settle a minimum, and its search for lower states, in the DFT code (49 atoms): 402 s on 16 vCPUs (Intel Xeon).", "PBEsol points that settle a saddle, and its search for lower states, in the DFT code (49 atoms): 321 s on 16 vCPUs (AMD EPYC 9755).", "HSE06+D3(BJ) single point of a clean slab, with the search for lower states, in the DFT code (48 atoms): 22 s on one H200.", "HSE06+D3(BJ) states of a free atom in the DFT code (1 atoms): 49 s on 8 vCPUs (AMD EPYC).", "HSE06+D3(BJ) single point of a clean slab, for its band edges, in the DFT code (48 atoms): 8 s on one H200.", "HSE06+D3(BJ) single points, with the search for lower states, in the DFT code (49 atoms): 63 s on one H100."]}